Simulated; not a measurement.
{"film": "TiSi2", "face": "C54-TiSi₂(131)", "precursor": "TiI4", "co_reactants": ["Si2Cl6", "H2"], "about": "A calculated cycle of thermal atomic layer deposition (ALD), in growth on one face of the film itself, so it says nothing of nucleation on another material. Its values are calculated, and use a measurement only where they say so. The precursor and the process may never have been tried, and volatility wasn't calculated. * marks an adsorbed species, (g) a gas and (s) a solid. Formulas show which atoms are joined, and no multiple bonds.", "caveat": "In rev-vdW-DF2's tests of this slab with Cl, CO and an adatom, a finer k-mesh than the energies' moved an energy of adsorption by up to 0.01 eV (0.8%), a wider cell (where the site was the same) by 0.008 eV (0.5%), and more held layers by 0.01 eV (0.7%), where the percentages are of those energies' mean size. By rev-vdW-DF2's static energies this ending would take up more Si even at the film's Si-poor limit, so a lone fragment here binds to a face that would probably be partly covered. The film is taken to be this form of the crystal, though it may grow in another, or be amorphous.", "series": ["Thermal ALD on C54-TiSi₂(131) with Si2Cl6 and then H2, in which the metal's precursor changes", "Thermal ALD on C54-TiSi₂(131) from TiI4, in which the co-reactant changes", "Thermal ALD from TiI4 and Si2Cl6 and then H2, in which the film or its face changes"], "conditions": "TiI4 at 10 Pa for 2 s, then Si2Cl6 at 100 Pa for 10 s, then H2 at 100 Pa for 10 s, each followed by 5 s in vacuum.", "method": {"slab": "The slab was cut from the crystal at rev-vdW-DF2's lattice (a = 4.805, b = 8.267, c = 8.541 Å), and is 7.5 Å thick, with its lowest 50% of atoms held and Si and Ti outermost. In rev-vdW-DF2 its surface energy is 10% above that of the lowest face that was tried, (111), at chemical potentials midway between those of the film's equilibria with its two neighbouring solids.", "dft": "Plane-wave PAW DFT in our DFT code. Each adsorbed fragment and each step was calculated alone on a slab about 11 to 14 Å wide. Learned potentials proposed poses and paths, and rev-vdW-DF2 gave the structures and the adsorbates' harmonic vibrations. r²SCAN+rVV10, optB88-vdW and RPBE are single points on those. optB88-vdW is close kin to rev-vdW-DF2, so their agreement shows little. RPBE has no dispersion, and can leave a molecule unbound on those structures, which acts as a false barrier to its landing, so its kinetics means little for bulky precursors.", "network": "The steps were listed by rule: the loss of each ligand, the scissions of small fragments, chosen transfers of H and of ligands, and the ways to volatile products. A step outside that list may be faster. A metal complex or silane that any of our cycles doses is taken only in the pose in which it lands, even where a step makes it on the face. Some have a form that is lower by 0.2 to about 2 eV, so such a step can be far too slow.", "rates": "Harmonic transition-state theory, on the adsorbates' own modes less a saddle's lowest, with those under 50 cm⁻¹ raised to that, and ideal gases with their full entropy. There's no tunnelling, and equivalent paths count once. Diffusion and a molecule's landing in its adsorbed state are assumed to have no barrier. An atom joins or leaves a solid, with no barrier, as a bare adatom. On a flat face a lone one usually lies well above the solid, so the last ligand may leave more easily at a real step or island. A metal atom can also do so with one of the face's O, as at a kink, and in a further run with one halogen. Either can give etching, which may or may not be real. Where DFT's layers of a compound film's own elements, or of Al or Zn, gather into islands, atoms also pass straight between those and the solids, which can speed etching as well as growth, though a step's values are a lone adatom's. Other atoms first have to leave theirs.", "simulation": "Our own mean-field rate equations, with 15 sites a nm² and nothing fitted to measurements, ran from the clean face for up to 100 cycles. Residues can go on building up for thousands, so even a growth that isn't marked as still changing may later fall, or stop. By-products never return, one with a metal, Si or B but no C or H leaves no faster than its vapour pressure in that functional allows (where it isn't also a reactant, and the calculated solids and 100 Pa of O2 can make it up; RPBE's is often many powers of ten above the others', and can give false etching), and the face keeps its structure. In a cycle, residues stay on top and block the face, and a solid that their chemical potentials favour is only noted. The precursor was also run by itself, on the steps that all its cycles on this face share, and once more with its metal's carbides, nitrides, oxides and phosphides free to grow and one atomic layer of the film within reach. Any carbon of its own can also become graphite, with no barrier, in a third such run, and in no other. In those three its own O, and its N except on a nitride, are crowded as its other fragments are. No other solid has a surface of its own, so the model can miss the growth of an oxide that ends a real window. The cycles ended sooner only where they repeated exactly, or were very slow to integrate. Any others are marked as still changing if their deposit varied by over 5% plus 0.005 atoms a nm² in the last 30, unless they swing. A swing's mean can depend on the time steps. The metal and each calculated compound of the film's two elements can grow, with no barrier to nucleation or to mixing, though a bare metal atom reaches a compound only through its pure solid, and one atomic layer of the earlier film can react in each cycle, or in the whole of a reactant's run by itself. Many windows rest on that depth. Si or B that nothing takes up stays adsorbed, so its dose limits itself by assumption. Bare foreign adatoms that are under 1e-20 a site name no solid, unless the face also holds islands of them, or bare carbon chains. A gas whose solids weren't calculated is assumed to have another halide's vapour pressure: TiI3 takes TiBr3's. In rev-vdW-DF2 at 300 °C, 37 pairs of one metal's like chlorides, bromides and iodides, of which at least one was under 100 Pa, differed by a mean 0.8 powers of ten (6% of the free energy of vaporisation), and Mo's and Rh's fluorides by up to 4.", "crowding": "A fragment's binding weakens as in DFT's layers of it, or of one with the same two or more atoms other than H, and steeply beyond the densest, which a small cell can make too sharp for a large ligand. Any other, and NH3, is raised by the layer's spreading pressure times its van der Waals footprint, and if it's volatile by at most its binding. Any attraction in DFT's layers is left out, unless single atoms gather into islands. A gas with a calculated vapour pressure counts as volatile above 1e-4 Pa, a sharp switch that can itself start or stop the growth. Only this cycle's own layers lend their curves, so another cycle on this face may crowd the same fragment differently. A molecule that may lie on top of the layer takes almost no room, so one that evaporates slowly can pile up past a layer. A metal complex's saddle is raised as its reactants are, and any other by the mean of its two sides. There are no hydrogen bonds between unlike species, so NH3 and H2O are hindered too much. In 5678 of our rev-vdW-DF2 calculations of a fragment or a saddle in a layer of another, made after this rule was chosen, the mean rise was 0.52 eV, and 0.80 eV by this rule, whose mean error was 0.50 eV (77% of the rises' mean size). 40% of those layers were of O, CO, Cl or F, and 75% on pure metals. A full layer can jam, since a step's products need their whole size in it, which can give a false lack of growth. Growth can be very sensitive to those sizes: making one residue 7% smaller cut one cycle's a hundredfold, and giving fragments that differ only in H their own sizes, in place of one, moved some onsets by over 200 K, in several functionals alike. The model also assumes that H crowds only H, that bare metal atoms crowd only each other, that a co-reactant's own O, N, halogen, Si, B, Al or Zn species crowd only each other (but for O beside a halide or oxide precursor), and that all the rest crowd each other. In DFT's layers those groups do crowd each other. The assumption stands in for a real layer's defects and for reactions on top of it, so the groups' amounts can add up to more than a real face holds. One further run has a single group."}, "checks_against_measurements": ["This model missed our pass mark against published processes (70% of each outcome right, and temperatures within 50 K, better than guessing their median and 75% in order). So did an earlier version, whose cases guided its changes. It ran at its own doses, on flat faces, and is fitted to no case, but wasn't built blind to any. Growth counted, self-limited or not, at any temperature that the paper tried, unless one foreign solid stayed favoured. The figures are rev-vdW-DF2's. Its new cases are too few for a pass. Of 6 processes that grew the metal, it grew it in 3, but all of those are just old cases with one more dose. In 6 that grew an oxide or a nitride, it grew no metal, but nothing else either. For 7 precursors, its temperatures of decomposition were a mean 219 K from the published ones (42% of the absolute temperature; +162 K with its sign), or 120 K (23%; +40 K) if their carbon can become graphite, against 85 K for guessing their median. Many of the published ones are only upper bounds, and one is disputed. On the old cases, which are no test of the changes, it grew the metal in 19 of the 24 that did (RPBE in 4, and rev-vdW-DF2 in 2 if every adsorbate crowds every other), and wrongly in 3 of the 11 that didn't. It was off by 78 K (16%; +58 K) in 18 lowest reported temperatures of growth, against 47 K for guessing, and by 267 K (50%; +255 K) in 8 of decomposition, or 126 K (24%; +37 K) with graphite, against 86 K. Temperatures outside 50 to 650 °C count as those ends, and without graphite 9 of the 15 precursors didn't decompose below 650 °C. Most of the processes that grew the metal burn the ligands of Ru, Rh or Ir, and none confirms the model's growth from a chloride, or of a silicide or an aluminide.", "The model also missed our pass mark on published processes for Co, Cu, Ni, Pt, W and four nitrides, with no silicide or aluminide among them. They were listed beforehand, but the model was then changed after runs on closely related cycles, and a few weren't calculated. In rev-vdW-DF2 it grew the metal in 13 of 15 that did (7 if every adsorbate crowds every other, and 4 in RPBE), though two of those were only a Cu precursor's own decomposition. The count stayed at 13 until more of nitrogen's steps were added, which made it 14, but that came after these results had been seen, so the gain is no test. It grew the metal in just 2 of 12 more that had been set aside as poorer tests. It grew a conducting nitride in 2 of 10 that did, and only from 450 °C. Of 28 that gave an oxide, another nitride or nothing, it wrongly grew the conductor in 11 (4 with that crowding), and nothing in 14. With O₂ or O₃ as the only co-reactant, all 12 processes of Co, Cu, Ni and W really gave oxides, but it gave the metal in 7. It was off by a mean 122 K (23% of the absolute temperature; +89 K with its sign) in 11 lowest reported temperatures of growth, most of all on the nitrides, against 79 K for guessing their median. In 11 temperatures of decomposition, many only bounds and none on Cu or Ni, it was off by 264 K (51%; +264 K), or 135 K (26%; +84 K) with graphite, against 66 K. Those figures count as 650 °C the 2 that didn't grow below that, and the 7 that didn't decompose (1 with graphite).", "Against the tabulated enthalpies of 26 whole reactions of 12 precursors (halides, carbonyls and RuO₄), for each molecule of precursor, the mean absolute error was 1.57 eV (47% of the mean size) in rev-vdW-DF2, 1.59 (47%) in r²SCAN+rVV10, 1.94 (57%) in optB88-vdW and 1.76 (52%) in RPBE. Every one was too far uphill in every method, so the methods' spread doesn't show this error. VASP repeated three of them in all but RPBE, and was a further 0.05 to 0.36 eV uphill (2% to 13% of the error). In rev-vdW-DF2, 93 differences between them of over 0.3 eV (5.1 on average) were 15% off, and 95% had the right sign. So rev-vdW-DF2 missed our pass mark (0.5 eV and 15%). For 3 that burn two precursors' ligands, the mean absolute error was 5.53 eV (8.9% of the mean size) in rev-vdW-DF2, 4.46 (7.1%) in r²SCAN+rVV10, 5.67 (9.1%) in optB88-vdW and 4.88 (7.8%) in RPBE. So rev-vdW-DF2 missed our pass mark (the same).", "Against 15 barriers of small molecules on Ru, Rh, Ir and NiAl, derived from measurements (three are those of functionals that match molecular beams, one of them RPBE), the mean absolute error was 0.41 eV (46% of the mean size) in rev-vdW-DF2, 0.50 (55%) in r²SCAN+rVV10, 0.35 (39%) in optB88-vdW and 0.16 (18%) in RPBE. On average rev-vdW-DF2 put the 7 from the gas 0.56 eV (77%) too low, the 5 splittings on the surface 0.29 eV (31%) too low and the 3 recombinations 0.28 eV (22%) too high. In rev-vdW-DF2, 29 differences between them of over 0.2 eV (0.87 on average) were 58% off, and 86% had the right sign. So rev-vdW-DF2 missed our pass mark (0.2 eV and 25%, with differences under 50% off and 85% right in sign). RPBE met it. Trends between faces are barely tested. No measured case had a halogen, a precursor or a large ligand, or was on Mo or a silicide.", "Against 9 binding energies of H, O and small molecules on Ru, Rh and Ir, derived from measurements, the mean absolute error was 0.33 eV (29% of the mean size) in rev-vdW-DF2, 0.49 (43%) in r²SCAN+rVV10, 0.33 (29%) in optB88-vdW and 0.29 (25%) in RPBE. In rev-vdW-DF2, all of them were too strong. RPBE's error is mostly that of NH₃ and two alkanes, which it binds too weakly or not at all. In rev-vdW-DF2, 7 differences between them of over 0.2 eV (0.61 on average) were 25% off, and 100% had the right sign. So rev-vdW-DF2 missed our pass mark (0.2 eV and 25%, with differences under 50% off and 85% right in sign). Trends between faces are barely tested. No measured case had a halogen, a precursor or a large ligand, or was on Mo or a compound."], "this_network": {"fragments": 50, "steps": {"with a saddle": 50, "with no saddle on their lowest proposed path": 11, "with an estimated top": 3, "dropped, since a fragment of theirs falls apart by itself": 5, "left out for want of a value": 3}, "layers": 8, "left_out": ["SiCl2SiCl3* → SiCl3* + SiCl2*", "SiCl* + H* → HCl* + Si*", "SiI* + H* → HI* + Si*"]}, "how_steps_are_given": "Each functional's list is the reaction energy and the barrier (electronic, in eV), and log10 of the rate constant per second at 200, 300 and 400 °C. All are for the bare face, and count from reactants that lie apart, so crowding changes them. A rate is the constant times each reactant's coverage, and a landing's is for one site at its dose's pressure. The bonds and the prefactor are rev-vdW-DF2's, and the prefactor goes with the electronic barrier at 300 °C. The lists of fastest steps rank only scissions, chosen transfers and desorption, and not additions or most other reverse steps, which may be faster.", "cycle": {"simulation": "rev-vdW-DF2's at 400 °C", "outcome": "no growth of TiSi2", "route": "A closed route for one unit of film, which doesn't run at any useful rate. It's pieced together from the commonest steps in any of that simulation's cycles, with a preference for taking up a co-reactant and for ordinary by-products.", "net": {"reaction": "TiI4(g) + Si2Cl6(g) + 5 H2(g) → TiSi2(s) + 6 HCl(g) + 4 HI(g)", "electronic energy, and free energy at 200, 300 and 400 °C with each gas at 1 bar, in eV": {"rev-vdW-DF2": [7.15, 4.89, 4.44, 4.01], "r²SCAN+rVV10": [7.65, 5.39, 4.94, 4.51], "optB88-vdW": [7.97, 5.7, 5.26, 4.82], "RPBE": [6.82, 4.55, 4.11, 3.67]}, "agreement": "The functionals agree on the sign at 300 °C, where they differ by up to 1.15 eV, or 25% of its mean size.", "by_other_methods": {"about": "Enthalpy at 298 K, partly from measurement. The gases and the solid's free atoms are in each method, in Gaussians, with rev-vdW-DF2's vibrations. The atoms condense by their elements' measured enthalpies of sublimation (CRC Handbook, 2000), and a compound forms from its elements in rev-vdW-DF2. It has no spin–orbit coupling, whose lowering of a heavy atom would put deposition further downhill. No rate or simulation uses it. Against the tabulated enthalpies of 12 reductions of gaseous halides and oxides by H₂, the mean absolute error was 0.46 eV (20% of the mean size) in ωB97M-V, 0.55 (23%) in ωB97M(2) and 0.35 (15%) in CCSD(T). So ωB97M-V missed our pass mark (0.5 eV and 15%). On the 26 reactions by which the slabs' methods were checked, the mean absolute error was 0.72 eV (21% of the mean size) in ωB97M-V, 0.85 (25%) in ωB97M(2) and 0.32 (9.4%) in CCSD(T). On the 3 that burn ligands, the mean absolute error was 1.68 eV (2.7% of the mean size) in ωB97M-V, 1.68 (2.7%) in ωB97M(2) and 0.32 (2.1%) in CCSD(T) (on the 1 that gave a value). No scored case had Rh or Ir.", "enthalpy_at_25_°C_eV": {"CCSD(T)": 6.36, "ωB97M-V": 5.73, "ωB97M(2)": 6.66}}}, "doses": [{"dose": "TiI4", "sum": "1/3 Ti5Si4(s) + TiI4(g) → 4/3 TiSi(s) + 4/3 TiI3*", "steps": [{"step": "TiI4(g) → TiI4*", "rev-vdW-DF2": [-4.06, 0.0, 3.5, 3.5, 3.5], "r²SCAN+rVV10": [-4.24, 0.0, 3.5, 3.5, 3.5], "optB88-vdW": [-3.95, 0.0, 3.5, 3.5, 3.5], "RPBE": [-1.98, 0.0, 3.5, 3.5, 3.5]}, {"step": "TiI4* → TiI3* + I*, with no saddle by assumption", "note": "Many starts of TiI4* fell apart as they relaxed on the learned potential PET-MAD, so the simulation lets it split and rejoin with no saddle, beside any path that has one. DFT didn't test that.", "reaction_energy_eV": {"rev-vdW-DF2": -0.58, "r²SCAN+rVV10": -0.61, "optB88-vdW": -0.66, "RPBE": -0.87}}, {"step": "1/4 Ti5Si4(s) → 5/4 Ti(s) + Si*", "times": "4/15", "reaction_energy_eV": {"rev-vdW-DF2": 1.17, "r²SCAN+rVV10": 1.29, "optB88-vdW": 1.13, "RPBE": 1.13}}, {"step": "Ti5Si4(s) + Si* → 5 TiSi(s)", "times": "4/15", "reaction_energy_eV": {"rev-vdW-DF2": 0.07, "r²SCAN+rVV10": 0.0, "optB88-vdW": 0.13, "RPBE": 0.09}}, {"step": "Ti(s) → Ti*", "times": "1/3", "reaction_energy_eV": {"rev-vdW-DF2": 0.28, "r²SCAN+rVV10": 0.21, "optB88-vdW": 0.27, "RPBE": 0.27}}, {"step": "Ti* + I* → TiI*", "times": "1/3", "rev-vdW-DF2": [-0.69, 0.0, 12.3, 12.3, 12.3], "r²SCAN+rVV10": [-0.78, 0.0, 12.6, 12.5, 12.5], "optB88-vdW": [-0.67, 0.02, 12.1, 12.2, 12.2], "RPBE": [-0.69, 0.0, 12.3, 12.3, 12.3], "bonds_at_the_saddle": "Ti–I 3.93 Å", "log10_prefactor": 12.3}, {"step": "TiI* + I* → TiI2*", "times": "1/3", "rev-vdW-DF2": [-0.66, 0.11, 11.2, 11.4, 11.5], "r²SCAN+rVV10": [-0.69, 0.14, 10.9, 11.1, 11.3], "optB88-vdW": [-0.64, 0.13, 11.0, 11.2, 11.4], "RPBE": [-0.63, 0.13, 10.9, 11.2, 11.3], "bonds_at_the_saddle": "Ti–I 4.04 Å", "log10_prefactor": 12.3}, {"step": "TiI2* + I* → TiI3*", "times": "1/3", "rev-vdW-DF2": [0.24, 0.4, 8.1, 8.9, 9.4], "r²SCAN+rVV10": [0.24, 8.2, 8.9, 9.4], "optB88-vdW": [0.33, 0.47, 7.4, 8.3, 8.9], "RPBE": [0.48, 0.58, 6.3, 7.3, 8.1], "bonds_at_the_saddle": "Ti–I 3.61 Å", "log10_prefactor": 12.4}]}, {"dose": "Si2Cl6", "sum": "1/15 Ti5Si4(s) + 4/3 TiSi(s) + 4/3 TiI3* + Si2Cl6(g) → TiSi2(s) + 2 TiCl3* + 8/5 SiI* + 12/5 I*", "steps": [{"step": "Si2Cl6(g) → Si2Cl6*", "rev-vdW-DF2": [-1.16, 0.0, 4.7, 4.7, 4.6], "r²SCAN+rVV10": [-1.21, 0.0, 4.7, 4.7, 4.6], "optB88-vdW": [-1.3, 0.0, 4.7, 4.7, 4.6], "RPBE": [0.22, 0.22, -2.4, -1.8, -1.3]}, {"step": "Si2Cl6* → 2 SiCl3*", "note": "Its top isn't a converged saddle, but is held where a learned potential's was.", "rev-vdW-DF2": [-3.04, 8.8, 9.5, 10.0], "r²SCAN+rVV10": [-2.84, 0.52, 7.4, 8.3, 9.0], "optB88-vdW": [-2.87, 0.44, 8.2, 9.0, 9.6], "RPBE": [-2.45, 0.77, 4.7, 6.1, 7.1], "log10_prefactor": 12.9}, {"step": "SiCl3* → SiCl2* + Cl*", "times": "2", "rev-vdW-DF2": [-1.16, 0.05, 12.2, 12.3, 12.4], "r²SCAN+rVV10": [-1.36, 0.1, 11.7, 11.9, 12.1], "optB88-vdW": [-1.16, 0.04, 12.3, 12.4, 12.5], "RPBE": [-1.16, 0.07, 12.0, 12.2, 12.3], "bonds_at_the_saddle": "Si–Cl 2.76 Å", "log10_prefactor": 12.8}, {"step": "TiI3* → TiI2* + I*", "times": "4/3", "rev-vdW-DF2": [-0.24, 0.16, 10.8, 11.1, 11.4], "r²SCAN+rVV10": [-0.24, 0.15, 10.9, 11.2, 11.4], "optB88-vdW": [-0.33, 0.14, 11.1, 11.3, 11.5], "RPBE": [-0.48, 0.1, 11.5, 11.7, 11.8], "bonds_at_the_saddle": "Ti–I 3.61 Å", "log10_prefactor": 12.6}, {"step": "SiCl2* → SiCl* + Cl*", "times": "2", "rev-vdW-DF2": [-0.21, 0.01, 12.2, 12.3, 12.3], "r²SCAN+rVV10": [-0.21, 0.02, 12.1, 12.2, 12.2], "optB88-vdW": [-0.27, 0.01, 12.3, 12.3, 12.4], "RPBE": [-0.42, 0.01, 12.3, 12.3, 12.3], "bonds_at_the_saddle": "Si–Cl 2.56 Å", "log10_prefactor": 12.4}, {"step": "TiI2* → TiI* + I*", "times": "4/3", "rev-vdW-DF2": [0.66, 0.76, 4.4, 5.8, 6.8], "r²SCAN+rVV10": [0.69, 0.82, 3.7, 5.2, 6.3], "optB88-vdW": [0.64, 0.77, 4.3, 5.8, 6.8], "RPBE": [0.63, 0.76, 4.4, 5.8, 6.8], "bonds_at_the_saddle": "Ti–I 4.04 Å", "log10_prefactor": 12.5}, {"step": "1/4 Ti5Si4(s) → 5/4 Ti(s) + Si*", "times": "4/15", "values": "as above"}, {"step": "SiCl* → Cl* + Si*", "times": "2/5", "rev-vdW-DF2": [-1.02, 0.01, 12.1, 12.1, 12.1], "r²SCAN+rVV10": [-0.97, 0.02, 12.0, 12.0, 12.0], "optB88-vdW": [-1.07, 0.01, 12.1, 12.1, 12.1], "RPBE": [-0.91, 0.02, 12.0, 12.0, 12.1], "bonds_at_the_saddle": "Si–Cl 2.11 Å", "log10_prefactor": 12.2}, {"step": "TiSi(s) → Ti(s) + Si*", "times": "1/3", "reaction_energy_eV": {"rev-vdW-DF2": 0.92, "r²SCAN+rVV10": 1.03, "optB88-vdW": 0.88, "RPBE": 0.88}}, {"step": "TiSi(s) + Si* → TiSi2(s)", "reaction_energy_eV": {"rev-vdW-DF2": 0.51, "r²SCAN+rVV10": 0.6, "optB88-vdW": 0.61, "RPBE": 0.53}}, {"step": "TiI* → Ti* + I*", "times": "4/3", "rev-vdW-DF2": [0.69, 0.69, 4.8, 6.1, 7.0], "r²SCAN+rVV10": [0.78, 0.78, 4.1, 5.5, 6.5], "optB88-vdW": [0.67, 0.68, 4.9, 6.2, 7.1], "RPBE": [0.69, 0.69, 4.8, 6.1, 7.0], "bonds_at_the_saddle": "Ti–I 3.93 Å", "log10_prefactor": 12.2}, {"step": "SiCl* + I* → SiClI*", "times": "8/5", "note": "Its lowest proposed path had no saddle. Any further barrier is the height of a pose on that path over the lowest one. In DFT further bonds parted beyond its top.", "rev-vdW-DF2": [0.03, 0.03, 12.3, 12.4, 12.5], "r²SCAN+rVV10": [0.05, 0.05, 12.1, 12.2, 12.4], "optB88-vdW": [0.08, 0.08, 11.8, 12.0, 12.2], "RPBE": [0.23, 0.23, 10.2, 10.7, 11.1], "log10_prefactor": 12.7}, {"step": "SiClI* → SiI* + Cl*", "times": "8/5", "note": "Its lowest proposed path had no saddle. Any further barrier is the height of a pose on that path over the lowest one.", "rev-vdW-DF2": [-0.54, 0.0, 13.0, 13.1, 13.1], "r²SCAN+rVV10": [-0.49, 0.0, 13.0, 13.0, 13.1], "optB88-vdW": [-0.58, 0.0, 13.0, 13.1, 13.1], "RPBE": [-0.6, 0.0, 13.0, 13.1, 13.1], "log10_prefactor": 13.1}, {"step": "Ti(s) → Ti*", "times": "2/3", "values": "as above"}, {"step": "Ti* + Cl* → TiCl*", "times": "2", "rev-vdW-DF2": [-0.63, 0.19, 10.1, 10.5, 10.7], "r²SCAN+rVV10": [-0.68, 0.2, 10.1, 10.4, 10.7], "optB88-vdW": [-0.6, 0.21, 10.0, 10.3, 10.6], "RPBE": [-0.62, 0.24, 9.6, 10.0, 10.3], "bonds_at_the_saddle": "Ti–Cl 5.00 Å", "log10_prefactor": 12.2}, {"step": "TiCl* + Cl* → TiCl2*", "times": "2", "rev-vdW-DF2": [-0.85, 0.3, 9.0, 9.6, 10.0], "r²SCAN+rVV10": [-0.92, 0.35, 8.5, 9.2, 9.6], "optB88-vdW": [-0.84, 0.33, 8.7, 9.3, 9.8], "RPBE": [-0.79, 0.4, 8.0, 8.7, 9.2], "bonds_at_the_saddle": "Ti–Cl 3.40 Å", "log10_prefactor": 12.2}, {"step": "TiCl2* + Cl* → TiCl3*", "times": "2", "rev-vdW-DF2": [0.17, 0.89, 2.9, 4.5, 5.7], "r²SCAN+rVV10": [0.11, 0.93, 2.4, 4.1, 5.4], "optB88-vdW": [0.17, 0.94, 2.3, 4.0, 5.3], "RPBE": [0.16, 1.04, 1.3, 3.2, 4.6], "bonds_at_the_saddle": "Ti–Cl 3.29 Å", "log10_prefactor": 12.3}]}, {"dose": "H2", "sum": "2 TiCl3* + 5 H2(g) + 8/5 SiI* + 12/5 I* → 2/5 Ti5Si4(s) + 6 HCl(g) + 4 HI(g)", "steps": [{"step": "TiCl3* → TiCl2* + Cl*", "times": "2", "rev-vdW-DF2": [-0.17, 0.72, 4.7, 6.1, 7.0], "r²SCAN+rVV10": [-0.11, 0.82, 3.7, 5.2, 6.3], "optB88-vdW": [-0.17, 0.77, 4.2, 5.6, 6.6], "RPBE": [-0.16, 0.88, 3.0, 4.7, 5.8], "bonds_at_the_saddle": "Ti–Cl 3.29 Å", "log10_prefactor": 12.4}, {"step": "TiCl2* → TiCl* + Cl*", "times": "2", "rev-vdW-DF2": [0.85, 1.15, 0.5, 2.7, 4.2], "r²SCAN+rVV10": [0.92, 1.27, -0.7, 1.6, 3.3], "optB88-vdW": [0.84, 1.16, 0.4, 2.6, 4.1], "RPBE": [0.79, 1.19, 0.1, 2.3, 3.9], "bonds_at_the_saddle": "Ti–Cl 3.40 Å", "log10_prefactor": 12.8}, {"step": "H2(g) → H2*", "times": "5", "rev-vdW-DF2": [0.0, 5.8, 5.7, 5.7], "r²SCAN+rVV10": [-0.43, 0.0, 5.8, 5.7, 5.7], "optB88-vdW": [-0.38, 0.0, 5.8, 5.7, 5.7], "RPBE": [-0.17, 0.0, 5.8, 5.7, 5.7]}, {"step": "TiCl* → Ti* + Cl*", "times": "2", "rev-vdW-DF2": [0.63, 0.82, 3.6, 5.2, 6.2], "r²SCAN+rVV10": [0.68, 0.88, 3.0, 4.7, 5.8], "optB88-vdW": [0.6, 0.81, 3.7, 5.2, 6.3], "RPBE": [0.62, 0.87, 3.2, 4.8, 5.9], "bonds_at_the_saddle": "Ti–Cl 5.00 Å", "log10_prefactor": 12.4}, {"step": "SiI* → Si* + I*", "times": "8/5", "note": "Its lowest proposed path had no saddle. Any further barrier is the height of a pose on that path over the lowest one.", "rev-vdW-DF2": [-0.51, 0.0, 13.0, 13.1, 13.1], "r²SCAN+rVV10": [-0.52, 0.0, 13.0, 13.1, 13.1], "optB88-vdW": [-0.56, 0.0, 12.9, 13.0, 13.1], "RPBE": [-0.53, 0.0, 13.0, 13.0, 13.1], "log10_prefactor": 13.1}, {"step": "H2* → 2 H*", "times": "5", "rev-vdW-DF2": [-0.09, 0.43, 8.0, 8.7, 9.1], "r²SCAN+rVV10": [-0.08, 0.42, 8.2, 8.8, 9.2], "optB88-vdW": [-0.07, 0.51, 7.2, 8.0, 8.5], "RPBE": [-0.02, 0.48, 7.6, 8.3, 8.8], "bonds_at_the_saddle": "H–H 1.12 Å", "log10_prefactor": 12.5}, {"step": "Cl* + H* → HCl(g)", "times": "6", "note": "No minimum was found for HCl*, whose pieces stand for it.", "rev-vdW-DF2": [2.25, 2.25, -8.7, -4.5, -1.7], "r²SCAN+rVV10": [2.33, 2.33, -9.5, -5.2, -2.3], "optB88-vdW": [2.33, 2.33, -9.5, -5.2, -2.2], "RPBE": [1.76, 1.76, -3.4, -0.2, 2.0], "log10_prefactor": 15.3}, {"step": "H* + I* → HI*", "times": "4", "rev-vdW-DF2": [1.52, 1.59, -3.0, -0.1, 2.0], "r²SCAN+rVV10": [1.58, 1.64, -3.6, -0.6, 1.6], "optB88-vdW": [1.55, 1.63, -3.5, -0.4, 1.7], "RPBE": [1.44, 1.51, -2.3, 0.5, 2.5], "bonds_at_the_saddle": "I–H 1.66 Å", "log10_prefactor": 13.9}, {"step": "HI* → HI(g)", "times": "4", "rev-vdW-DF2": [0.8, 0.8, 6.9, 8.2, 9.1], "r²SCAN+rVV10": [0.83, 0.83, 6.6, 8.0, 8.9], "optB88-vdW": [0.83, 0.83, 6.6, 8.0, 8.9], "RPBE": [0.32, 0.32, 12.0, 12.4, 12.7], "log10_prefactor": 15.2}, {"step": "Ti* → Ti(s)", "times": "2", "reaction_energy_eV": {"rev-vdW-DF2": -0.28, "r²SCAN+rVV10": -0.21, "optB88-vdW": -0.27, "RPBE": -0.27}}, {"step": "5/4 Ti(s) + Si* → 1/4 Ti5Si4(s)", "times": "8/5", "reaction_energy_eV": {"rev-vdW-DF2": -1.17, "r²SCAN+rVV10": -1.29, "optB88-vdW": -1.13, "RPBE": -1.13}}]}]}, "competing_reactions": {"fastest_steps_of_each_reactant_and_ligand": {"TiI4*": [{"step": "TiI4* → TiI3* + I*", "rev-vdW-DF2": [-0.58, 0.04, 12.2, 12.2, 12.3], "r²SCAN+rVV10": [-0.61, 0.05, 12.1, 12.2, 12.2], "optB88-vdW": [-0.66, 0.01, 12.5, 12.5, 12.5], "RPBE": [-0.87, 0.0, 12.6, 12.6, 12.6], "bonds_at_the_saddle": "Ti–I 3.20 Å", "log10_prefactor": 12.6}, {"step": "TiI4* + H* → TiI3* + HI*", "note": "Its lowest proposed path only rose, with no saddle, so the barrier is a lower bound for that path.", "rev-vdW-DF2": [0.93, 1.32, 0.3, 2.7, 4.4], "r²SCAN+rVV10": [0.97, 1.34, 0.1, 2.6, 4.3], "optB88-vdW": [0.89, 1.3, 0.5, 2.9, 4.5], "RPBE": [0.57, 1.15, 2.1, 4.2, 5.6], "log10_prefactor": 14.3}, {"step": "TiI4* + Si* → TiI3* + SiI*", "rev-vdW-DF2": [-0.07, -3.6, -0.8, 1.2], "r²SCAN+rVV10": [-0.09, 1.6, -4.7, -1.7, 0.4], "optB88-vdW": [-0.11, 1.48, -3.4, -0.7, 1.3], "RPBE": [-0.33, 1.34, -1.9, 0.6, 2.4], "bonds_at_the_saddle": "Ti–I 5.41 Å, I–Si 2.54 Å", "log10_prefactor": 12.4}, {"step": "TiI4* → TiI4(g)", "rev-vdW-DF2": [4.06, 4.06, -24.5, -17.2, -12.1], "r²SCAN+rVV10": [4.24, 4.24, -26.5, -18.8, -13.4], "optB88-vdW": [3.95, 3.95, -23.3, -16.2, -11.2], "RPBE": [1.98, 1.98, -2.4, 1.1, 3.5], "log10_prefactor": 18.5}], "Si2Cl6*": [{"step": "Si2Cl6* → SiCl2SiCl3* + Cl*", "rev-vdW-DF2": [-2.63, 0.12, 11.2, 11.4, 11.6], "r²SCAN+rVV10": [-2.55, 0.19, 10.5, 10.8, 11.0], "optB88-vdW": [-2.6, 0.12, 11.2, 11.4, 11.6], "RPBE": [-2.32, 0.27, 9.6, 10.1, 10.5], "bonds_at_the_saddle": "Si–Cl 2.07 Å", "log10_prefactor": 12.5}, {"step": "Si2Cl6* → 2 SiCl3*", "values": "as above"}, {"step": "Si2Cl6* → Si2Cl6(g)", "rev-vdW-DF2": [1.16, 1.16, 5.4, 7.4, 8.7], "r²SCAN+rVV10": [1.21, 1.21, 4.9, 6.9, 8.3], "optB88-vdW": [1.3, 1.3, 4.0, 6.2, 7.7], "RPBE": [-0.22, 0.0, 13.0, 13.1, 13.1], "log10_prefactor": 17.6}], "H2*": [{"step": "H2* → H2(g)", "rev-vdW-DF2": [10.4, 10.9, 11.3], "r²SCAN+rVV10": [0.43, 0.43, 9.9, 10.5, 11.0], "optB88-vdW": [0.38, 0.38, 10.4, 11.0, 11.3], "RPBE": [0.17, 0.17, 12.7, 12.8, 12.9], "log10_prefactor": 14.3}, {"step": "H2* → 2 H*", "values": "as above"}, {"step": "H2* + I* → HI* + H*", "rev-vdW-DF2": [1.43, 1.53, -4.0, -1.3, 0.6], "r²SCAN+rVV10": [1.54, -4.2, -1.5, 0.5], "optB88-vdW": [1.58, -4.6, -1.8, 0.2], "RPBE": [1.42, 1.52, -3.9, -1.2, 0.7], "bonds_at_the_saddle": "H–H 1.92 Å, H–I 1.67 Å", "log10_prefactor": 12.1}]}, "the_precursor_alone": {"about": "One dose and purge of the precursor on the clean face at 400 °C, in rev-vdW-DF2's simulation.", "gases_given_off_less_taken_up_per_nm2": {"TiI4(g)": -3.5, "TiI3(g)": 1.2}, "left_on_each_nm2": {"SiI*": 4.1, "I*": 2.2, "TiI2*": 0.92, "TiI3*": 0.67, "Si*": 0.29}, "doubt": "For its gases to leave at 400 °C, the model's crowding has to weaken their binding: TiI3's by at least 2.0 eV. On a real face they may stay, or react in another way.", "one_of_its_routes": "TiI4(g) → TiI3(g) + I*", "steps": [{"step": "TiI4(g) → TiI4*", "values": "as above"}, {"step": "TiI4* → TiI3* + I*, with no saddle by assumption", "values": "as above"}, {"step": "TiI3* → TiI3(g)", "rev-vdW-DF2": [4.66, 4.66, -30.2, -21.8, -15.9], "r²SCAN+rVV10": [4.65, 4.65, -30.1, -21.7, -15.8], "optB88-vdW": [4.57, 4.57, -29.2, -21.0, -15.2], "RPBE": [2.96, 2.96, -12.1, -6.8, -3.1], "log10_prefactor": 19.2}]}, "by_thermodynamics": {"about": "Each reactant's most favourable overall reaction by itself or with the film, whatever its rate, among the calculated solids and this network's gases, by rev-vdW-DF2's free energy at 300 °C.", "TiI4": "none", "Si2Cl6": {"reaction": "3/2 TiSi2(s) + Si2Cl6(g) → 5 Si(s) + 3/2 TiCl4(g)", "electronic energy, and free energy at 200, 300 and 400 °C with each gas at 1 bar, in eV": {"rev-vdW-DF2": [-0.51, -0.89, -0.96, -1.03], "r²SCAN+rVV10": [-0.49, -0.87, -0.95, -1.02], "optB88-vdW": [-1.12, -1.5, -1.57, -1.64], "RPBE": [-0.65, -1.03, -1.1, -1.17]}, "agreement": "The functionals agree on the sign at 300 °C, where they differ by up to 0.62 eV, or 54% of its mean size."}, "H2": "none"}, "decomposition_in_the_gas": {"method": "Single points in Gaussian bases in our DFT code, on PBE0-D3(BJ) structures, for the single steps that a search with the learned potential OrbMol-v2 found likeliest. Saddles have transition-state theory's rates, and bonds that break without one a ceiling, from rejoining at every collision. The rates are for 10 Pa of the vapour in 100 Pa of N2, and are forward ones alone, so less is lost where the products rejoin. Surfaces, chains and routes of several steps aren't counted, and can be far faster. Against 5 measured rates of silanes' and aluminium alkyls' eliminations at high pressure, the rates were off by a mean factor of 18.1 in ωB97M-V, 19.8 in PBE0-D3(BJ) and 86.0 in r²SCAN-D4. As free-energy barriers, in ωB97M-V, 8 differences between them of over 0.2 eV (0.68 on average) were 29% off, and 100% had the right sign. So ωB97M-V missed our pass mark (tenfold, with differences under 50% off and 85% right in sign). No transition metal's rate was checked, nor the slowing at low pressure. These rates aren't in the simulation.", "TiI4": {"fastest_at_400_°C": "TiI4 → TiI3 + I", "doubts": ["Some of these results are doubtful; see the notes after them."], "log10 of a ceiling on the calculated channels' forward rate per second at 200, 300 and 400 °C": {"ωB97M-V": [-5.8, -2.7, -0.6], "PBE0-D3(BJ)": [-9.5, -5.7, -3.1], "r²SCAN-D4": [-12.3, -7.9, -4.9], "ωB97M(2)": [-12.8, -8.3, -5.2], "CCSD(T)": [-11.4, -7.2, -4.3]}, "notes_on_the_results": {"doubts": ["ωB97M-V's energy of TiI4 → TiI3 + I is 59 kJ/mol below CCSD(T)'s 280 (both electronic), so the main value is unsure."]}}, "Si2Cl6": {"fastest_at_400_°C": "Si2Cl6 → SiCl4 + SiCl2", "log10 of the calculated channels' forward rate per second at 200, 300 and 400 °C": {"ωB97M-V": [-7.2, -3.5, -1.0], "PBE0-D3(BJ)": [-7.7, -3.9, -1.3], "r²SCAN-D4": [-7.7, -4.0, -1.3], "ωB97M(2)": [-8.3, -4.4, -1.7], "CCSD(T)": [-8.8, -4.8, -2.1]}}, "H2": {"fastest_at_400_°C": "H2 → 2 H", "log10 of a ceiling on the calculated channels' forward rate per second at 200, 300 and 400 °C": {"ωB97M-V": [-39.8, -31.6, -25.8], "PBE0-D3(BJ)": [-38.0, -30.1, -24.5], "r²SCAN-D4": [-39.4, -31.3, -25.6], "ωB97M(2)": [-39.8, -31.6, -25.8], "CCSD(T)": [-40.2, -31.9, -26.1]}}}}, "simulated_growth": {"about": "Simulated every 25 °C. Growth is the metal's atoms a nm² in the last cycle, and counts from 0.15. It's unlimited, as in chemical vapour deposition, if it's over 30 or if a dose of the precursor by itself still deposits over a quarter as much after 200 to 1,900 s of it, on the shared steps, which lack any traps or routes that this cycle's add. That deposit may then still be changing, by tenfold or more. What one reactant deposits otherwise is named at about that share, and etching is a net loss of the metal. Such rates assume an endless supply of gas. Self-limited growth needn't be saturated, since the cycle may clear the residues that stop a reactant by itself. A window is where growth is self-limited, the metal's share of the deposit is within 9 at.% of the film's, the precursor doesn't go on depositing with its residues, and no foreign solid is named. One is named only if it's favoured at the end of every dose (in unlimited growth, of the precursor's), among the elements and the incomplete set of compounds, nearly all binary, that were calculated. The face also has to hold over one atom a nm² of each of its foreign elements, even if only in whole ligands, so a solid may be favoured within a window too. Of several, the one that gains most for each of its atoms is named, though another may be more stable. All four functionals put every checked deposition from a halide, a carbonyl or RuO4 too far uphill, by about half of its enthalpy's mean size, so a lack of growth, or etching, may be false even where they agree.", "doubt": "Up to 400 °C the film is etched as TiI3 (which is assumed to be as volatile as TiBr3) in only some functionals (400 °C in r²SCAN+rVV10; 325 to 400 °C in RPBE), so that may be their error.", "rev-vdW-DF2": {"outcomes": {"50 to 450 °C": "no growth of TiSi2", "475 to 525 °C": "etching", "550 to 650 °C": "etching; a dose converts or removes nearly all of the main solid within reach, so the amounts may depend on that assumed depth"}, "°C": [100, 150, 200, 250, 300, 350, 400], "Ti in a cycle": [0, 0, 0, 0, 0.039, 0.011, 0], "Si in a cycle": [0, 0, 0, 0, 0.038, 0.011, -0.0051], "Ti from the precursor alone": [0, 0, 0, 0, 0.0053, -0.0093, -0.044], "still_changing_in_the_last_cycle": "325 to 400 °C", "earlier_cycles_that_did_grow_where_the_last_doesn't,_if_ten_or_more": {"350 °C": 16, "375 °C": 21, "400 °C": 18}, "at_400_°C_where_the_cycles_give_no_growth": {"left_on_each_nm2": {"I*": 2.9, "SiCl2SiCl3*": 2.2, "TiI2*": 1.3, "Si*": 0.14}, "most_limiting_step": "None was confirmed. Making 2 I* → I2(g) ten times faster both ways raises the growth a few cycles later from -0.0031 to 0.0049, the most of 11 tried that pile up no residue, but that gain fades. Over the last 20 of 200 more cycles the mean growth is -0.0013 with that haste, and -0.0046 without. No other step was followed so long."}}, "r²SCAN+rVV10": {"outcomes": {"50 to 375 °C": "no growth of TiSi2", "400 to 475 °C": "etching", "500 to 650 °C": "etching; a dose converts or removes nearly all of the main solid within reach, so the amounts may depend on that assumed depth"}, "°C": [100, 150, 200, 250, 300, 350, 400], "Ti in a cycle": [0, 0, 0, 0, -0.0059, -0.062, -0.26], "Si in a cycle": [0, 0, 0, -0.0068, -0.012, -0.12, -0.52], "Ti from the precursor alone": [0, 0, 0, 0, -0.027, "etches all within reach", "etches all within reach"], "still_changing_in_the_last_cycle": "300 °C", "where_the_film_loses_almost_only_Si,_which_can't_last": "250 to 275 °C", "at_375_°C_where_the_cycles_give_no_growth": {"left_on_each_nm2": {"SiI*": 3.2, "I*": 2.6, "TiI2*": 1.0, "Si*": 0.91}}}, "optB88-vdW": {"outcomes": {"50 to 400 °C": "no growth of TiSi2", "425 to 500 °C": "etching", "525 to 650 °C": "etching; a dose converts or removes nearly all of the main solid within reach, so the amounts may depend on that assumed depth"}, "°C": [100, 150, 200, 250, 300, 350, 400], "Ti in a cycle": [0, 0, 0, 0, 0.019, 0.013, -0.069], "Si in a cycle": [0, 0, 0, 0, 0.019, 0.012, -0.14], "Ti from the precursor alone": [0, 0, 0, 0, 0, -0.029, "etches all within reach"], "still_changing_in_the_last_cycle": "350 to 400 °C", "at_400_°C_where_the_cycles_give_no_growth": {"left_on_each_nm2": {"I*": 2.7, "SiCl2SiCl3*": 2.0, "TiI2*": 1.4, "Si*": 0.62}}}, "RPBE": {"outcomes": {"50 to 275 °C": "no growth of TiSi2", "300 to 375 °C": "etching", "400 to 650 °C": "etching; a dose converts or removes nearly all of the main solid within reach, so the amounts may depend on that assumed depth"}, "°C": [100, 150, 200, 250, 300, 350, 400], "Ti in a cycle": [0, 0, 0, -0.026, -0.19, -1.1, -5.0], "Si in a cycle": [0, 0, 0, -0.052, -0.38, -2.3, -10], "Ti from the precursor alone": [0, 0, 0, -0.067, "etches all within reach", "etches all within reach", "etches all within reach"], "at_275_°C_where_the_cycles_give_no_growth": {"left_on_each_nm2": {"Si*": 3.2, "I*": 2.1, "SiI*": 1.9, "TiI2*": 0.63}}}, "rev-vdW-DF2, if every adsorbate crowds every other": {"50 to 450 °C": "no growth of TiSi2", "475 to 575 °C": "etching", "600 to 650 °C": "etching; a dose converts or removes nearly all of the main solid within reach, so the amounts may depend on that assumed depth"}, "rev-vdW-DF2, if a metal atom can join or leave the film with one halogen, as at a kink": {"50 to 450 °C": "no growth of TiSi2", "475 to 525 °C": "etching", "550 to 650 °C": "etching; a dose converts or removes nearly all of the main solid within reach, so the amounts may depend on that assumed depth"}}, "one_simulated_cycle": {"about": "Cycle 100 of rev-vdW-DF2's simulation at 400 °C, on each nm². Only the largest amounts are given.", "doses": [{"dose": "TiI4", "gases_given_off_less_taken_up": {"TiI4(g)": -0.47, "TiI3(g)": 0.47, "I2(g)": 0.017, "SiI2(g)": 0.0064, "I(g)": 0.0061}, "left_after_its_purge": {"I*": 2.5, "SiCl2SiCl3*": 2.2, "TiI2*": 0.83, "TiI3*": 0.63, "Si*": 0.089, "SiI*": 0.054}, "change_in_solids": {"TiSi(s)": 0.23, "Ti5Si4(s)": -0.074, "TiSi2(s)": 0.037}}, {"dose": "Si2Cl6", "gases_given_off_less_taken_up": {"TiI4(g)": 0.013}, "left_after_its_purge": {"I*": 2.5, "SiCl2SiCl3*": 2.2, "TiI2*": 0.87, "TiI3*": 0.56, "Si*": 0.092}, "change_in_solids": {}}, {"dose": "H2", "gases_given_off_less_taken_up": {"H2(g)": -0.2, "HCl(g)": 0.0078}, "left_after_its_purge": {"I*": 2.9, "SiCl2SiCl3*": 2.2, "TiI2*": 1.3, "Si*": 0.14}, "change_in_solids": {"TiSi(s)": -0.23, "Ti5Si4(s)": 0.072, "TiSi2(s)": -0.036}}]}, "simulated_window_up_to_400_°C": {"rev-vdW-DF2": "none", "r²SCAN+rVV10": "none", "optB88-vdW": "none", "RPBE": "none", "agreement": "No functional has one.", "rev-vdW-DF2, if every adsorbate crowds every other": "none", "rev-vdW-DF2, if the steps whose tops weren't found have no barrier": "none", "rev-vdW-DF2, if a metal atom can join or leave the film with one halogen, as at a kink": "none"}}